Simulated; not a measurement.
{"formula": "Cd2UO5", "space_group": "C2/c", "property": "electric field gradients and quadrupole couplings", "method": {"name": "r²SCAN", "program": "dft", "known_error": "In our tests on 74 crystals, 83 quadrupole couplings of various elements lay typically 10% from the measured ones, and within 25% four times in five, though small ones can be far off."}, "notes": ["The gradients are for atoms at rest. Vzz is the tensor's principal value of largest size. A coupling is the size of eQVzz/h, for the isotope's tabulated quadrupole moment Q (Stone, IAEA, INDC(NDS)-0833, 2021). A site's number counts its element's sites in the structure's order. The gradients are calculated with harder PAW data than usual, which can change the gradients at elements other than U by about a tenth.", "Spin–orbit coupling is left out, which can move the gradients at and beside U. In our tests it moved some heavy elements' by next to nothing, and Bi's in Bi₂Se₃ by over half.", "The remaining notes are on the crystal's structure and ground state.", "Where empty 5f levels set the gap, that in r²SCAN can be far narrower than a hybrid functional's, and we haven't tested it against measurement.", "With spin–orbit coupling a gap in r²SCAN is usually too narrow, so it needn't be nearer the real one than the gap without."], "caution": "Some of these results are doubtful; see the notes after them.", "values": {"sites": {"Cd": {"Vzz_1e21_V_per_m2": 8.24, "asymmetry": 0.23}, "U": {"Vzz_1e21_V_per_m2": 28.4, "asymmetry": 0.62, "Vzz_axis": "at 28° to its shortest bond (to O)"}, "O1": {"Vzz_1e21_V_per_m2": -1.65, "asymmetry": 0.68, "isotope": "17O", "quadrupole_coupling_size_MHz": 1.02, "highest_NQR_line_MHz": 0.284}, "O2": {"Vzz_1e21_V_per_m2": -3.67, "asymmetry": 0.8, "isotope": "17O", "quadrupole_coupling_size_MHz": 2.27, "highest_NQR_line_MHz": 0.621}, "O3": {"Vzz_1e21_V_per_m2": -3.09, "asymmetry": 0.52, "isotope": "17O", "quadrupole_coupling_size_MHz": 1.91, "highest_NQR_line_MHz": 0.547}}}, "structure": {"cell": {"a": 11.642, "b": 5.368, "c": 8.045, "beta": 111.25}, "sites": [["Cd", "8f", 0.1503, 0.4813, 0.2776], ["U", "4a", 0, 0, 0], ["O", "4e", 0, 0.1943, 0.25], ["O", "8f", 0.0906, 0.2954, 0.9681], ["O", "8f", 0.1656, 0.1723, 0.6377]], "relaxed_in": "r²SCAN", "starting_structure": "a calculated one from the Materials Project"}, "ground_state": {"method": "r²SCAN", "program": "dft", "energy_above_hull_meV_per_atom": 22, "magnetic_order": "none"}, "notes_on_the_results": {"notes": ["Where the asymmetry is near 1, Vzz's sign and axis say little."]}, "run_times": {"this_property": ["r²SCAN single point with electric field gradients (16 atoms, 200 k-points, 800 eV cutoff): 26 s on 16 vCPUs (AMD EPYC)."]}}